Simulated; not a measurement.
{"formula": "Sr3TiMoO7", "space_group": "Imm2", "property": "electric field gradients and quadrupole couplings", "method": {"name": "r²SCAN+U (U = 1.4 eV on Ti and 2.7 eV on Mo)", "program": "dft", "known_error": "In our tests on 74 crystals, none a known magnet or with a U, 83 quadrupole couplings lay typically 10% from the measured ones, but small ones can be far off, and in four salts with nearly degenerate d orbitals Fe's Mössbauer splittings were mostly 1.6 to 3 times too large."}, "notes": ["The gradients are for atoms at rest. Vzz is the tensor's principal value of largest size. A coupling is the size of eQVzz/h, for the isotope's tabulated quadrupole moment Q (Stone, IAEA, INDC(NDS)-0833, 2021). A site's number counts its element's sites in the structure's order.", "The gradients are those of the magnetic state, whose order, uneven filling of the orbitals or slight distortion can give a site a gradient or an asymmetry that the structure's symmetry forbids. Where it makes a site's atoms differ, the largest is given. An NQR line leaves out the hyperfine field of that order, which would split it.", "The remaining notes are on the crystal's structure and ground state.", "r²SCAN+U can choose the wrong magnetic order, or give one to a crystal that really has none.", "With a U, an order of the d orbitals can distort a crystal far more than it really does."], "caution": "Some of these results are doubtful; see the notes after them.", "values": {"sites": {"Sr1": {"Vzz_1e21_V_per_m2": -5.54, "asymmetry": 0.01, "isotope": "87Sr", "quadrupole_coupling_size_MHz": 40.8, "highest_NQR_line_MHz": 6.81}, "Sr2": {"Vzz_1e21_V_per_m2": 1.68, "asymmetry": 0.64, "isotope": "87Sr", "quadrupole_coupling_size_MHz": 12.4, "highest_NQR_line_MHz": 2.0}, "Sr3": {"Vzz_1e21_V_per_m2": -4.28, "asymmetry": 0.25, "isotope": "87Sr", "quadrupole_coupling_size_MHz": 31.5, "highest_NQR_line_MHz": 5.23}, "Ti": {"Vzz_1e21_V_per_m2": 2.32, "asymmetry": 0.75, "Vzz_axis": "along b (towards a neighbouring O)", "isotope": "49Ti", "quadrupole_coupling_size_MHz": 13.9, "highest_NQR_line_MHz": 2.8}, "Mo": {"Vzz_1e21_V_per_m2": -4.24, "asymmetry": 0.81, "isotope": "95Mo", "quadrupole_coupling_size_MHz": 2.26, "highest_NQR_line_MHz": 0.616}, "O1": {"Vzz_1e21_V_per_m2": -0.36, "asymmetry": 0.74, "isotope": "17O", "quadrupole_coupling_size_MHz": 0.222, "highest_NQR_line_MHz": 0.061}, "O2": {"Vzz_1e21_V_per_m2": 3.03, "asymmetry": 0.24, "isotope": "17O", "quadrupole_coupling_size_MHz": 1.87, "highest_NQR_line_MHz": 0.556}, "O3": {"Vzz_1e21_V_per_m2": 1.89, "asymmetry": 0.79, "isotope": "17O", "quadrupole_coupling_size_MHz": 1.17, "highest_NQR_line_MHz": 0.321}, "O4": {"Vzz_1e21_V_per_m2": 1.7, "asymmetry": 0.91, "isotope": "17O", "quadrupole_coupling_size_MHz": 1.06, "highest_NQR_line_MHz": 0.283}, "O5": {"Vzz_1e21_V_per_m2": 0.82, "asymmetry": 0.46, "isotope": "17O", "quadrupole_coupling_size_MHz": 0.51, "highest_NQR_line_MHz": 0.147}, "O6": {"Vzz_1e21_V_per_m2": 2.51, "asymmetry": 0.48, "isotope": "17O", "quadrupole_coupling_size_MHz": 1.55, "highest_NQR_line_MHz": 0.447}, "O7": {"Vzz_1e21_V_per_m2": 3.51, "asymmetry": 0.89, "isotope": "17O", "quadrupole_coupling_size_MHz": 2.17, "highest_NQR_line_MHz": 0.585}}}, "structure": {"cell": {"a": 3.901, "b": 3.976, "c": 20.624}, "sites": [["Sr", "2a", 0, 0, 0], ["Sr", "2a", 0, 0, 0.1798], ["Sr", "2a", 0, 0, 0.3717], ["Ti", "2a", 0, 0, 0.5855], ["Mo", "2a", 0, 0, 0.7812], ["O", "2a", 0, 0, 0.491], ["O", "2a", 0, 0, 0.6808], ["O", "2a", 0, 0, 0.8819], ["O", "2b", 0, 0.5, 0.0873], ["O", "2b", 0, 0.5, 0.2807], ["O", "2b", 0, 0.5, 0.5868], ["O", "2b", 0, 0.5, 0.7806]], "relaxed_in": "r²SCAN+U (U = 1.4 eV on Ti and 2.7 eV on Mo)", "starting_structure": "a guess, made by putting other elements into another crystal's structure, and relaxing or resizing it with learned potentials"}, "ground_state": {"method": "r²SCAN+U", "program": "dft", "energy_above_hull_meV_per_atom": 12, "magnetic_order": "antiferromagnetic", "kind_of_order_is_decided_in_this_method": false}, "notes_on_the_results": {"notes": ["At Sr1, Sr2, Sr3, Mo, O1, O2, O3, O4, O5, O6 and O7, a coarser mesh of k-points may change the gradient by up to a quarter, or by 0.04 × 10²¹ V/m² where it is small.", "Where the asymmetry is near 1, Vzz's sign and axis say little.", "The remaining notes are on the crystal's structure and ground state.", "The crystal's structure is within 0.1 Å of space group I4mm.", "The crystal's relaxation began in space group I4mm with 12 atoms in the primitive cell, and didn't keep that symmetry.", "The magnetic order is undecided, since the states that were compared may fill their orbitals differently.", "The electrons with a U may settle in several states, and this is the lowest that a search found in this cell.", "The crystal comes out as a metal with its U, which suits insulators: a U favours moments, and an order of charges or orbitals that would open a gap can be missed."]}, "run_times": {"this_property": ["r²SCAN+U single point with electric field gradients, 2 runs (24 atoms, spin-polarised): 3.0 min (360 k-points) and 4.1 min (576 k-points) on 16 vCPUs (AMD EPYC)."]}}